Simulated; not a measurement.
{"material": "amorphous Si₀.₆La₀.₄O₁.₈ on monolayer WSe₂", "family": "amorphous insulators on monolayer channels", "design": {"channel": "WSe2", "host": "Si", "guest": "La", "share": 0.4, "nitrogen": 0}, "what": "one cell of amorphous Si₀.₆La₀.₄O₁.₈", "formula": "La16O72Si24", "method": "Quenched from the melt with the learned potential PET-MAD, which also gave the vibrations, and relaxed with its cell in r²SCAN (our DFT code). The gap with vibrations is from one snapshot, so its difference from the gap at rest is noisy. A gap is at Γ. It passes over one filled level for every 20 anions, and up to as many empty ones that are spread over fewer than ten atoms. The optical permittivity is from r²SCAN in VASP.", "check_against_measurements": {"summary": "This method failed its check, against 20 barriers for holes by photoemission on MoS₂ and WS₂ of one or more layers. A change of insulator was 1.31 eV off (root mean square), where 0.5 was allowed and predicting no change gives 1.28. The values were 1.0 eV off, and the worst, one each of TiO₂ and ZnO, 2.5 eV. Three changes of channel on silica were 0.95 eV off, against 0.57. Six conduction edges by internal photoemission were from 0.4 eV too low to 1.4 eV too high. These figures are from before hydrogen was tethered to the anions in the melt. The channel's gap, which the barrier for electrons subtracts, is unchecked, as are the density, the permittivity and the bonds.", "properties": {}}, "caveats": ["By our own rule, a cell is partly crystallised if its cations' strongest Bragg peak is over half a perfect crystal's. Glassy ones have 0.15 to 0.4 of it, and some lie between.", "The hybrid's gaps of these glasses can miss those of real films by about 2 eV either way. Silica's is 9.9 eV against a measured 8.9 (Afanas'ev and Stesmans, 2000)."], "quench_ps": 14.4, "partly_crystallised": false, "density_g_cm3": 3.9, "optical_permittivity_zz": 2.882, "gap_ev": {"r2scan": 4.808, "hse06": 5.947, "dielectric_dependent_pbe0": 7.607, "dielectric_dependent_pbe0_with_vibrations": 7.479}, "cations": {"La": {"anions_around": 6.812, "median_bond_angstrom": 2.512}, "Si": {"anions_around": 4.0, "median_bond_angstrom": 1.629}}, "largest_force_left_ev_angstrom": 0.045, "structure_from_learned_potential": {"lattice_angstrom": [[11.961, 0.0, 0.0], [0.0, 11.961, 0.0], [0.0, 0.0, 11.961]], "sites_fractional": [["La", 0.1328, 0.0957, 0.2679], ["O", 0.906, 0.8343, 0.0532], ["Si", 0.1308, 0.5396, 0.0077], ["O", 0.4097, 0.9155, 0.47], ["Si", 0.8873, 0.038, 0.665], ["La", 0.5977, 0.7408, 0.2337], ["La", 0.9883, 0.3426, 0.5539], ["O", 0.0825, 0.4426, 0.4322], ["O", 0.3581, 0.6144, 0.4549], ["O", 0.5635, 0.1099, 0.7338], ["O", 0.6136, 0.2244, 0.5246], ["Si", 0.8546, 0.1313, 0.1848], ["Si", 0.5659, 0.1648, 0.8552], ["O", 0.8987, 0.7297, 0.7242], ["O", 0.5189, 0.4963, 0.5611], ["O", 0.058, 0.9511, 0.9544], ["O", 0.3494, 0.87, 0.0129], ["Si", 0.9862, 0.9432, 0.0678], ["O", 0.9107, 0.0121, 0.7966], ["La", 0.3254, 0.3376, 0.7531], ["O", 0.1647, 0.19, 0.0975], ["O", 0.4454, 0.095, 0.3572], ["La", 0.851, 0.9239, 0.3822], ["Si", 0.8037, 0.3785, 0.1625], ["O", 0.7523, 0.618, 0.6061], ["O", 0.4554, 0.6727, 0.9754], ["O", 0.6864, 0.167, 0.9202], ["O", 0.9073, 0.057, 0.0752], ["O", 0.3968, 0.4954, 0.8631], ["O", 0.5193, 0.2961, 0.8474], ["Si", 0.2157, 0.3025, 0.044], ["Si", 0.4085, 0.5679, 0.5796], ["O", 0.1302, 0.9758, 0.7675], ["O", 0.3066, 0.4906, 0.6226], ["O", 0.7616, 0.5807, 0.8304], ["Si", 0.9536, 0.7936, 0.6165], ["La", 0.2646, 0.3681, 0.4494], ["O", 0.0786, 0.9299, 0.1639], ["Si", 0.8293, 0.6102, 0.7186], ["O", 0.0842, 0.8035, 0.6079], ["O", 0.5719, 0.8461, 0.0331], ["O", 0.758, 0.0656, 0.4588], ["Si", 0.8328, 0.7871, 0.1592], ["La", 0.5837, 0.4557, 0.9314], ["O", 0.7512, 0.4059, 0.0365], ["O", 0.9271, 0.3979, 0.8777], ["La", 0.8665, 0.2242, 0.9294], ["Si", 0.2456, 0.9922, 0.7026], ["Si", 0.4126, 0.9585, 0.3426], ["Si", 0.3767, 0.7706, 0.7435], ["O", 0.4868, 0.0925, 0.9417], ["La", 0.2234, 0.7759, 0.165], ["O", 0.8171, 0.5498, 0.4124], ["O", 0.8835, 0.9157, 0.6038], ["Si", 0.351, 0.6088, 0.9143], ["Si", 0.4161, 0.5953, 0.3319], ["La", 0.9995, 0.5838, 0.3105], ["O", 0.4227, 0.6884, 0.647], ["Si", 0.0374, 0.0312, 0.8472], ["O", 0.7129, 0.7543, 0.416], ["O", 0.4677, 0.8287, 0.8259], ["O", 0.0451, 0.1591, 0.8766], ["O", 0.1119, 0.1988, 0.4653], ["O", 0.5075, 0.9124, 0.2594], ["O", 0.3238, 0.0808, 0.762], ["O", 0.934, 0.5176, 0.6992], ["O", 0.3468, 0.2569, 0.5788], ["O", 0.5489, 0.5756, 0.337], ["O", 0.0654, 0.9798, 0.4335], ["O", 0.4777, 0.2962, 0.2559], ["O", 0.256, 0.5924, 0.0108], ["O", 0.8994, 0.474, 0.1745], ["O", 0.7207, 0.3663, 0.2635], ["O", 0.916, 0.7576, 0.2605], ["Si", 0.0166, 0.4564, 0.7957], ["O", 0.2794, 0.2246, 0.311], ["O", 0.2144, 0.0317, 0.5754], ["Si", 0.7396, 0.1766, 0.5317], ["Si", 0.0954, 0.0772, 0.5217], ["O", 0.2968, 0.6943, 0.8234], ["O", 0.7248, 0.1152, 0.1963], ["O", 0.3973, 0.1138, 0.1482], ["O", 0.3181, 0.3525, 0.1166], ["O", 0.7481, 0.882, 0.2061], ["O", 0.1537, 0.7136, 0.3267], ["O", 0.2832, 0.9378, 0.2962], ["O", 0.1004, 0.3807, 0.725], ["O", 0.9329, 0.0963, 0.2864], ["O", 0.5083, 0.464, 0.1046], ["O", 0.391, 0.699, 0.2503], ["La", 0.2242, 0.818, 0.4719], ["Si", 0.4632, 0.8124, 0.9642], ["O", 0.7894, 0.1303, 0.6572], ["O", 0.0734, 0.5514, 0.8816], ["O", 0.8764, 0.2593, 0.136], ["O", 0.8134, 0.2889, 0.5037], ["La", 0.6524, 0.4168, 0.4326], ["O", 0.7602, 0.6813, 0.1156], ["La", 0.8722, 0.5696, 0.0008], ["La", 0.5869, 0.0284, 0.1067], ["Si", 0.7879, 0.6632, 0.4793], ["La", 0.4646, 0.1044, 0.5774], ["O", 0.2676, 0.2651, 0.9256], ["O", 0.91, 0.7298, 0.5016], ["O", 0.3618, 0.4772, 0.284], ["O", 0.128, 0.4072, 0.0346], ["La", 0.3008, 0.0707, 0.9701], ["O", 0.063, 0.6157, 0.0948], ["O", 0.3047, 0.8696, 0.6829], ["Si", 0.3983, 0.1836, 0.2629], ["Si", 0.4231, 0.4011, 0.1836], ["O", 0.9983, 0.1027, 0.6151]]}, "structure_after_r2scan": {"lattice_angstrom": [[11.903, 0.418, -0.411], [0.418, 11.74, -0.272], [-0.411, -0.272, 12.369]], "sites_fractional": [["La", 0.123, 0.0978, 0.2593], ["O", 0.8922, 0.8309, 0.0531], ["Si", 0.1173, 0.5404, 0.9969], ["O", 0.416, 0.926, 0.4706], ["Si", 0.8985, 0.0429, 0.65], ["La", 0.6013, 0.7268, 0.2386], ["La", 0.9663, 0.3777, 0.5294], ["O", 0.0848, 0.4539, 0.4249], ["O", 0.3718, 0.643, 0.4791], ["O", 0.5718, 0.0563, 0.7418], ["O", 0.6058, 0.2228, 0.5185], ["Si", 0.8484, 0.1324, 0.162], ["Si", 0.5667, 0.1385, 0.8472], ["O", 0.9417, 0.7409, 0.7074], ["O", 0.5237, 0.484, 0.547], ["O", 0.0287, 0.9132, 0.9311], ["O", 0.3478, 0.8898, 0.0258], ["Si", 0.9784, 0.9315, 0.0488], ["O", 0.9171, 0.0309, 0.7799], ["La", 0.3106, 0.3404, 0.7589], ["O", 0.1675, 0.1951, 0.0985], ["O", 0.4522, 0.0977, 0.3609], ["La", 0.8668, 0.9249, 0.3753], ["Si", 0.81, 0.3857, 0.1546], ["O", 0.7614, 0.664, 0.6048], ["O", 0.4271, 0.676, 0.0101], ["O", 0.6854, 0.1932, 0.8961], ["O", 0.9023, 0.055, 0.0559], ["O", 0.4172, 0.4824, 0.8836], ["O", 0.4879, 0.258, 0.8204], ["Si", 0.2091, 0.3129, 0.0598], ["Si", 0.4213, 0.5645, 0.5881], ["O", 0.133, 0.9522, 0.7648], ["O", 0.3195, 0.4913, 0.6207], ["O", 0.7954, 0.642, 0.8249], ["Si", 0.9801, 0.7906, 0.5974], ["La", 0.2628, 0.3625, 0.4615], ["O", 0.0836, 0.9295, 0.1382], ["Si", 0.8477, 0.6458, 0.7116], ["O", 0.1087, 0.7972, 0.5812], ["O", 0.5685, 0.8307, 0.0545], ["O", 0.7433, 0.0615, 0.4292], ["Si", 0.8288, 0.7926, 0.1572], ["La", 0.5512, 0.3554, 0.9858], ["O", 0.7488, 0.4059, 0.0298], ["O", 0.9142, 0.3915, 0.8529], ["La", 0.874, 0.2236, 0.9217], ["Si", 0.246, 0.9824, 0.7097], ["Si", 0.4166, 0.9615, 0.3464], ["Si", 0.385, 0.7557, 0.7589], ["O", 0.5097, 0.0931, 0.9542], ["La", 0.2308, 0.7751, 0.1599], ["O", 0.8239, 0.5259, 0.4433], ["O", 0.9055, 0.9177, 0.5865], ["Si", 0.3522, 0.5981, 0.9239], ["Si", 0.4172, 0.6141, 0.3577], ["La", 0.0199, 0.59, 0.2934], ["O", 0.4503, 0.6683, 0.677], ["Si", 0.0422, 0.0094, 0.8448], ["O", 0.7275, 0.7408, 0.3966], ["O", 0.4657, 0.8135, 0.8539], ["O", 0.0699, 0.1297, 0.8986], ["O", 0.1112, 0.2132, 0.4745], ["O", 0.512, 0.9061, 0.2709], ["O", 0.3114, 0.0769, 0.7789], ["O", 0.925, 0.5224, 0.6888], ["O", 0.3401, 0.2487, 0.5951], ["O", 0.5487, 0.5783, 0.3483], ["O", 0.0744, 0.9949, 0.425], ["O", 0.4531, 0.3111, 0.292], ["O", 0.2452, 0.5768, 0.9944], ["O", 0.9036, 0.4787, 0.1703], ["O", 0.7231, 0.3816, 0.2449], ["O", 0.9227, 0.7659, 0.2543], ["Si", 0.0026, 0.4537, 0.7862], ["O", 0.2679, 0.2162, 0.3172], ["O", 0.2134, 0.028, 0.5869], ["Si", 0.7337, 0.1699, 0.5117], ["Si", 0.0999, 0.0895, 0.5218], ["O", 0.3035, 0.68, 0.825], ["O", 0.7157, 0.1405, 0.1514], ["O", 0.4054, 0.1364, 0.1543], ["O", 0.2714, 0.38, 0.1625], ["O", 0.7448, 0.8926, 0.2072], ["O", 0.1607, 0.7219, 0.3118], ["O", 0.2863, 0.9506, 0.2922], ["O", 0.0946, 0.3784, 0.7206], ["O", 0.92, 0.085, 0.2661], ["O", 0.4735, 0.4526, 0.1322], ["O", 0.3897, 0.7196, 0.2802], ["La", 0.238, 0.8278, 0.4606], ["Si", 0.4546, 0.8085, 0.985], ["O", 0.7844, 0.1212, 0.6309], ["O", 0.0501, 0.552, 0.8765], ["O", 0.8862, 0.2599, 0.1315], ["O", 0.8071, 0.277, 0.4856], ["La", 0.6461, 0.4058, 0.4158], ["O", 0.7598, 0.6827, 0.12], ["La", 0.8531, 0.5726, 0.9881], ["La", 0.5816, 0.0166, 0.129], ["Si", 0.7998, 0.6595, 0.4794], ["La", 0.4755, 0.1014, 0.5853], ["O", 0.2933, 0.2877, 0.9622], ["O", 0.9262, 0.7179, 0.4903], ["O", 0.3461, 0.5042, 0.3134], ["O", 0.108, 0.4063, 0.02], ["La", 0.303, 0.0843, 0.972], ["O", 0.0589, 0.623, 0.086], ["O", 0.3188, 0.8591, 0.6898], ["Si", 0.3918, 0.1881, 0.275], ["Si", 0.3913, 0.4154, 0.2162], ["O", 0.0008, 0.1103, 0.6075]]}, "run_times": ["r²SCAN and HSE06 on the channel in our DFT code, 2 runs (3 to 12 atoms): 24 to 45 s each on 16 vCPUs (AMD EPYC, Intel Xeon).", "melt, quench and vibrations of the glass with PET-MAD, 6 runs (112 atoms): 1,949 to 2,708 s each on 4 vCPUs (AMD EPYC).", "r²SCAN relaxation of the glass in our DFT code, 6 runs (112 atoms): 209 to 543 s each on 16 vCPUs (AMD EPYC).", "levels of the glass in our DFT code, once with HSE06 and twice with dielectric-dependent PBE0, 6 runs (112 atoms): 307 to 638 s each on 16 vCPUs (AMD EPYC).", "melt and quench of the film with PET-MAD, 16 runs (138 atoms): 1,611 to 3,012 s each on 4 vCPUs (AMD EPYC).", "relaxation of the sheet on the film with PET-MAD and D3, 16 runs (174 atoms): 402 to 832 s each on 4 vCPUs (AMD EPYC).", "r²SCAN+rVV10 relaxation of the stack in our DFT code, 16 runs (174 atoms): 75 to 143 s each on 16 vCPUs (AMD EPYC, Intel Xeon)."]}